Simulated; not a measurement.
{"fragment": "CH3CH2CH2N(CH3)CH3", "formula": "C5H13N", "face": "θ-CuAl₂(101)", "about": "Part of a network of reactions for the thermal atomic layer deposition of CuAl2 on itself. The slab was cut from the crystal at rev-vdW-DF2's lattice (a = 6.044, c = 4.870 Å), and is 6.3 Å thick, with its lowest 42% of atoms held and Al and Cu outermost. In rev-vdW-DF2 its surface energy is 20% above that of the lowest face that was tried, (001), at chemical potentials midway between those of the film's equilibria with its two neighbouring solids. In rev-vdW-DF2's tests of this slab with Cl, CO and an adatom, a finer k-mesh than the energies' moved an energy of adsorption by up to 0.03 eV (2.5%), a wider cell (where the site was the same) by 0.01 eV (1.1%), and more held layers by 0.11 eV (10.4%), where the percentages are of those energies' mean size. By rev-vdW-DF2's static energies this ending would take up more Al even at the film's Al-poor limit, so a lone fragment here binds to a face that would probably be partly covered. The film is taken to be this form of the crystal, though it may grow in another, or be amorphous.", "method": "Plane-wave PAW DFT. rev-vdW-DF2 made the structures and vibrations, from starts that learned potentials proposed, and r²SCAN+rVV10, optB88-vdW and RPBE are single points on those structures. optB88-vdW is close kin to rev-vdW-DF2, so their agreement shows little, and RPBE has no dispersion, so it binds large fragments too weakly. A star marks what is adsorbed. Each fragment is alone in its cell on a clean face, where a film that grows is crowded and rough. Energies are electronic, with no zero-point energy unless they say so. The slab is Al48Cu24, with its lowest 30 atoms held, in a cell of 1.41 nm² by 25 Å, with a dipole correction. Its k-mesh is 2×2 shifted for structures and 3×3 shifted for energies, which are extrapolated from a Gaussian smearing of 0.2 eV. Each energy had a search for lower electronic states. rev-vdW-DF2's also tested for a magnet, and the other methods have spin only where it found one. Free molecules and solids were relaxed in rev-vdW-DF2 too, in cells and meshes of their own, and each method has one cutoff for them and the slab. Atoms count as bonded within 1.22 times the sum of their covalent radii plus 0.1 Å, and hollows of different stacking aren't told apart. Wavenumbers are with the slab held still, so by the reduced mass the stretch of a bond to one of its atoms is too low, by up to about half where that atom is much the lighter.", "search": "The learned potential PET-MAD relaxed 112 starts, which were made by docking it at random sites. It then tried 96 changes to the lowest. Another learned potential relaxed 144 more starts. DFT relaxed 5 of the proposed structures.", "known_errors": ["Against 9 binding energies of H, O and small molecules on Ru, Rh and Ir, derived from measurements, the mean absolute error was 0.33 eV (29% of the mean size) in rev-vdW-DF2, 0.49 (43%) in r²SCAN+rVV10, 0.33 (29%) in optB88-vdW and 0.29 (25%) in RPBE. In rev-vdW-DF2, all of them were too strong. RPBE's error is mostly that of NH₃ and two alkanes, which it binds too weakly or not at all. In rev-vdW-DF2, 7 differences between them of over 0.2 eV (0.61 on average) were 25% off, and 100% had the right sign. So rev-vdW-DF2 missed our pass mark (0.2 eV and 25%, with differences under 50% off and 85% right in sign). Trends between faces are barely tested. No measured case had a halogen, a precursor or a large ligand, or was on Mo or a compound.", "A random 75 early fragments were searched again, about three times as hard and from another seed. In rev-vdW-DF2 that found a state over 0.1 eV lower (3% of a mean formation energy) in 6 of them, by at most 0.8 eV. The larger ones among them had had about 50 to 65 starts on PET-MAD, where later ones have 112."], "adsorption_energy_eV": {"reaction": "CH3CH2CH2N(CH3)CH3(g) → CH3CH2CH2N(CH3)CH3*", "rev-vdW-DF2": -1.18, "r²SCAN+rVV10": -1.38, "optB88-vdW": -1.26, "RPBE": -0.11, "range": "1.27 eV, 129% of their mean size (0.20 eV without RPBE)", "signs": "agree"}, "formation_energy_eV": {"reaction": "5 CH4(g) + NH3(g) → CH3CH2CH2N(CH3)CH3* + 5 H2(g)", "rev-vdW-DF2": 2.66, "r²SCAN+rVV10": 2.96, "optB88-vdW": 2.56, "RPBE": 4.64, "range": "2.08 eV, 65% of their mean size (0.40 eV without RPBE)", "signs": "agree"}, "desorption": {"about": "Whole, by detailed balance with an ideal gas, assuming that every collision sticks with no barrier, on 15 sites a nm². It may react sooner. The adsorbate's atoms vibrate harmonically on a rigid slab, with imaginary modes and those under 50 cm⁻¹ raised to that, which understates the entropy of what is loosely bound.", "°C": [200, 300, 400], "rev-vdW-DF2_zero_point_change_on_adsorbing_eV": 0.05, "free_energy_of_adsorption_at_10_Pa_eV": {"rev-vdW-DF2": [0.2, 0.47, 0.74], "r²SCAN+rVV10": [0.0, 0.27, 0.53], "optB88-vdW": [0.12, 0.39, 0.65]}, "log10_rate_constant_per_s": {"rev-vdW-DF2": [6.1, 8.0, 9.4], "r²SCAN+rVV10": [3.9, 6.2, 7.9], "optB88-vdW": [5.2, 7.3, 8.8], "range": [2.2, 1.8, 1.5]}, "unbound_at_this_structure_or_too_weakly_bound_for_a_rate_in": ["RPBE"]}, "in_rev-vdW-DF2": {"bonded": "N to 1 Al", "bonds_to_the_slab_Å": {"N11–Al(s)": [2.16]}, "own_bonds_Å": {"C1–C5": 1.53, "C5–C8": 1.52, "C8–N11": 1.5, "N11–C12": 1.48, "N11–C16": 1.49}, "bader_charge_e": -0.14, "bader_charges_e": {"C1": 0.02, "C5": 0.04, "C8": 0.28, "N11": -1.12, "C12": 0.28, "C16": 0.27}, "work_function_eV": {"clean": 4.6, "with_it": 3.65}, "largest_move_of_a_slab_atom_Å": 0.11, "wavenumbers_cm-1": "36 57 66 86 116 147 175 201 217 246 265 294 347 410 466 480 725 803 868 899 965 993 1032 1067 1077 1097 1165 1179 1214 1253 1295 1299 1356 1369 1383 1405 1415 1423 1428 1434 1442 1444 1448 1453 2877 2891 2915 2918 2925 2933 2966 2992 2994 3002 3015 3015 3042", "poses_and_their_eV_above_it_on_the_structures_mesh": [["N to 1 Al", 0.0], ["N to 1 Al", 0.02], ["N to 1 Al", 0.05]], "structure_Å": "C1 0.00 0.00 3.20; H2 0.86 -0.39 2.63; H3 -0.82 -0.72 3.10; H4 0.29 0.04 4.26; C5 -0.42 1.38 2.68; H6 -0.73 1.30 1.62; H7 -1.30 1.73 3.24; C8 0.73 2.36 2.80; H9 1.62 1.96 2.27; H10 1.01 2.51 3.86; N11 0.48 3.71 2.21; C12 -0.69 4.36 2.86; H13 -0.53 4.40 3.96; H14 -1.61 3.81 2.64; H15 -0.80 5.38 2.47; C16 1.68 4.56 2.44; H17 2.56 4.09 1.99; H18 1.53 5.55 1.99; H19 1.85 4.68 3.53; Al(s) 0.19 3.69 0.07"}, "run_times": ["a search for a fragment's poses with the learned potential PET-MAD (91 atoms): 555 s on 16 vCPUs (Intel Xeon).", "relaxations with a learned potential, and not DFT (91 atoms): 30 s on one shared H100.", "rev-vdW-DF2 relaxation of a slab, 6 runs (72 to 91 atoms): 53 to 380 s each on 16 vCPUs (AMD EPYC, Intel Xeon).", "rev-vdW-DF2 single point on a slab, with a search for lower electronic states, 3 runs (72 to 91 atoms): 18 to 295 s each on 16 vCPUs (AMD EPYC, Intel Xeon).", "r²SCAN+rVV10 single point on a slab, with a search for lower electronic states, 2 runs (72 to 91 atoms): 274 to 322 s each on 16 vCPUs (Intel Xeon).", "optB88-vdW single point on a slab, with a search for lower electronic states, 2 runs (72 to 91 atoms): 32 to 55 s each on 16 vCPUs (AMD EPYC, Intel Xeon).", "RPBE single point on a slab, with a search for lower electronic states, 2 runs (72 to 91 atoms): 27 to 38 s each on 16 vCPUs (AMD EPYC).", "rev-vdW-DF2 force constants of an adsorbate by finite differences in the DFT code, 4 runs (91 atoms): 335 to 854 s each on 16 vCPUs (AMD EPYC, Intel Xeon)."]}